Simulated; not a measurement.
{"conductor": "Ir (fcc)", "boundary": "Σ3 (55-1)/(117)[1-10] asymmetric tilt boundary", "disorientation_deg": 60.0, "series": ["The resistance of grain boundaries in Ir (fcc): the misorientation of the (111) twin, on other planes through [1-10]", "The resistance of the Σ3 (55-1)/(117)[1-10] asymmetric tilt boundary in cubic conductors"], "method": "Landauer transmission at zero bias between two semi-infinite perfect crystals, from plane-wave PAW DFT in our DFT code, in r²SCAN, PBEsol, LAK (the meta-GGA of Lebeda, Aschebrock and Kümmel) and PBEsol+SOC (with spin–orbit coupling), all on one structure. The junction's potential comes from a slab of 92 atoms, with about 15 Å or more of each crystal, k-points that span 38 Å or more, a Gaussian smearing of 0.1 eV and no search for lower electronic states. The program then solved that slab again with Fermi–Dirac occupations at 300 K, on k-points that it chose for an error of 1% in the resistance (301 inequivalent ones in r²SCAN, where the table of runs counts the first run's). Each crystal's potential comes from a bulk run of its own. The plane waves fade out smoothly around 570 eV in r²SCAN, 330 eV in PBEsol, 570 eV in LAK and 330 eV in PBEsol+SOC. The conductance per area, G, is averaged over the electrons' energies at 300 K, with the atoms at rest, and is summed over 383 inequivalent k-points in r²SCAN, which the program refined. With G₁ and G₂ the perfect crystals' ballistic conductances, the specific resistance is 1/G − (1/G₁ + 1/G₂)/2, a formula that takes the arriving electrons' directions to be randomised. 1 fΩ m² is 10⁻¹⁵ Ω m².", "structure_found_by": "The clean boundary is flat, ordered and at 0 K. 3,580 trials on interatomic potentials, ranked by the learned potential PET-MAD, proposed its forms. r²SCAN relaxed the best in a periodic bicrystal, whose boundaries are about 13 Å apart, and this is the lowest that ended soundly, or the simplest that ties with it. It was then set between two perfect crystals at r²SCAN's lattice, which were held at the offset of that bicrystal's grains, and r²SCAN relaxed the 20 Å between them again, in a slab with about 7 Å or more of each.", "tests": "On 15 ordered grain boundaries in 11 conductors, 25 Å of each crystal in the slab changed the resistance by at most 0.5%. Relaxing a region about 10 Å thicker around each of those boundaries changed its resistance by at most 2%. As a second code, SIESTA with TBtrans repeated 200 of our smaller ordered boundaries in PBEsol, on the same structures and by the same formula. Of those, 95 had a guest, and 183 were drawn at random. It gave no result on 2 more. Our DFT code's whole resistance differed from SIESTA's by a median 1.3%, and by at most 20%.", "lab_check": "This method missed its lab check. As a share of what measured polycrystals show for each boundary crossed, which is itself uncertain by up to twofold, the median resistance of clean coincidence boundaries was about 90% in Al, 20% in Cu and 20% in Ni. Against less certain measurements it was about 50% in Au and 80% in Mo. Aluminium's coherent twin resisted 9 times as much as in its one measurement, in each of two programs. Earlier studies by this method missed too, as real boundaries in bulk metals resisted more than the calculated ones.", "doubts": ["Some of these results are doubtful; see the notes after them."], "results": {"r²SCAN": {"specific_resistance_fOhm_m2": 0.438, "conductance_per_fOhm_m2": 1.072, "perfect_crystal's_ballistic_conductance_per_fOhm_m2": {"lower grain": 2.0, "upper grain": 2.03}, "percent_of_channels_reflected": {"lower grain": 46.5, "upper grain": 47.3}, "percent_that_must_reflect_for_want_of_a_channel_at_the_same_wavevector_of_this_cell": {"lower grain": 6.0, "upper grain": 7.0}, "program's_estimate_of_the_k_sum's_error_in_the_conductance_percent": 0.7}, "PBEsol": {"specific_resistance_fOhm_m2": 0.43, "conductance_per_fOhm_m2": 1.082, "perfect_crystal's_ballistic_conductance_per_fOhm_m2": {"lower grain": 2.01, "upper grain": 2.04}, "percent_of_channels_reflected": {"lower grain": 46.3, "upper grain": 46.9}, "percent_that_must_reflect_for_want_of_a_channel_at_the_same_wavevector_of_this_cell": {"lower grain": 6.0, "upper grain": 7.0}, "program's_estimate_of_the_k_sum's_error_in_the_conductance_percent": 0.7}, "LAK": {"specific_resistance_fOhm_m2": 0.457, "conductance_per_fOhm_m2": 1.041, "perfect_crystal's_ballistic_conductance_per_fOhm_m2": {"lower grain": 1.97, "upper grain": 2.0}, "percent_of_channels_reflected": {"lower grain": 47.2, "upper grain": 48.0}, "percent_that_must_reflect_for_want_of_a_channel_at_the_same_wavevector_of_this_cell": {"lower grain": 6.0, "upper grain": 7.0}, "program's_estimate_of_the_k_sum's_error_in_the_conductance_percent": 0.7}, "PBEsol+SOC": {"specific_resistance_fOhm_m2": 0.465, "conductance_per_fOhm_m2": 1.015, "perfect_crystal's_ballistic_conductance_per_fOhm_m2": {"lower grain": 1.91, "upper grain": 1.93}, "percent_of_channels_reflected": {"lower grain": 46.9, "upper grain": 47.5}, "percent_that_must_reflect_for_want_of_a_channel_at_the_same_wavevector_of_this_cell": {"lower grain": 6.0, "upper grain": 8.0}, "program's_estimate_of_the_k_sum's_error_in_the_conductance_percent": 0.7}}, "range_across_methods_as_percent_of_their_mean": 7.7, "resistivity_that_one_such_boundary_across_a_line_every_10_nm_would_add_uOhm_cm": {"r²SCAN": 4.38, "PBEsol": 4.3, "LAK": 4.57, "PBEsol+SOC": 4.65}, "copper_calculated_likewise": {"boundary": "Σ3 (55-1)/(117)[1-10] asymmetric tilt boundary", "specific_resistance_fOhm_m2": {"r²SCAN": 0.105, "PBEsol": 0.105, "LAK": 0.108}, "this_boundary's_over_that": {"r²SCAN": 4.2, "PBEsol": 4.1, "LAK": 4.2}}, "the_boundary": {"about": "In r²SCAN, for the clean boundary in the periodic bicrystal. A bond joins atoms within 3.28 Å. An atom is disturbed if its neighbours lie, as a root mean square, over a tenth of the shortest bond from their places in either grain.", "lattice_constants_A": [3.845, 3.845, 3.845], "energy_J_m2": 1.254, "excess_volume_A3_per_A2": 0.24, "repeat's_area_A2": 26.4, "the_boundary's_plane_is": "no mirror or glide plane", "disturbed_atoms_per_nm2": 30.3, "net_bonds_missing_per_nm2": 15.2, "shortest_distances_A": {"bicrystal": {"Ir–Ir": 2.6}, "bulk": {"Ir–Ir": 2.72}}}, "its_electrons": {"method": "r²SCAN", "percent_reflected_at_0.15_eV_below_the_Fermi_level_at_it_and_0.15_eV_above": [47, 47, 46], "least_and_most_Bader_charge_e": {"between_the_crystals": {"Ir": [-0.05, 0.05]}, "in_the_lower_crystal": {"Ir": 0.0}}}, "structure": {"repeat_in_the_plane_A": [[2.7188, 0.0, 0.0], [1.3594, 9.7081, 0.0]], "lower_crystal": {"fills_the_heights_below_A": 2.364, "vectors_A": [[-2.7188, 0.0, 0.0], [-1.3594, -9.7081, 0.0], [0.0, 3.8071, 0.5384]], "atoms_A": [["Ir", 2.719, 9.708, 5.863]]}, "atoms_between_A": [["Ir", 2.719, 6.283, 2.632], ["Ir", 1.359, 0.386, 3.174], ["Ir", 1.359, 4.182, 3.705], ["Ir", 1.359, 7.995, 4.248], ["Ir", 2.719, 2.095, 4.801], ["Ir", 2.719, 5.898, 5.307], ["Ir", 1.359, -0.008, 5.871], ["Ir", 1.359, 3.816, 6.402], ["Ir", 1.359, 7.608, 6.929], ["Ir", 2.719, 1.707, 7.491], ["Ir", 2.719, 5.545, 8.016], ["Ir", 2.719, 9.309, 8.579], ["Ir", 1.359, 3.428, 9.075], ["Ir", 1.359, 7.26, 9.647], ["Ir", 2.719, 1.285, 10.167], ["Ir", 2.719, 5.155, 10.667], ["Ir", 2.719, 8.973, 11.403], ["Ir", 1.359, 2.987, 11.681], ["Ir", 1.359, 6.868, 12.304], ["Ir", 2.719, 4.692, 13.26], ["Ir", 2.719, 1.917, 13.652], ["Ir", 1.359, 8.994, 13.966], ["Ir", 1.359, 6.334, 14.848], ["Ir", 1.359, 3.601, 15.299], ["Ir", 1.359, 0.921, 15.736], ["Ir", 2.719, 8.056, 16.287], ["Ir", 2.719, 5.313, 16.896], ["Ir", 2.719, 2.64, 17.418], ["Ir", 0.0, 0.018, 17.953], ["Ir", 1.359, 7.07, 18.463], ["Ir", 1.359, 4.373, 19.031], ["Ir", 1.359, 1.72, 19.577], ["Ir", 2.719, 8.765, 20.096], ["Ir", 2.719, 6.098, 20.627], ["Ir", 2.719, 3.428, 21.182], ["Ir", 2.719, 0.76, 21.717]], "upper_crystal": {"fills_the_heights_above_A": 21.984, "vectors_A": [[2.7188, 0.0, 0.0], [-1.3594, 9.7081, 0.0], [0.0, -2.665, 0.5384]], "atoms_A": [["Ir", 4.078, 7.045, 18.484]]}}, "notes_on_the_results": {"doubts": ["In PBEsol+SOC: the program didn't reach its target for the k-points."]}, "run_times": ["r²SCAN relaxation between two leads, in our DFT code (62 atoms): 13 s on one H200.", "r²SCAN transmission in our DFT code (92 atoms): 329 s on one H200.", "PBEsol transmission in our DFT code (92 atoms): 195 s on one H200.", "LAK transmission in our DFT code (92 atoms): 339 s on one H200.", "PBEsol+SOC transmission in our DFT code (92 atoms): 2,347 s on one H200."]}